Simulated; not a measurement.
{"formula": "TiCo6P4", "space_group": "P-6m2", "property": "plasma frequency and Fermi velocity", "method": {"name": "r²SCAN", "program": "The DFT code and BoltzTraP2 26.3.1", "known_error": "In our tests on 28 metals, its plasma frequencies missed the measured ones by 13% in the median and were mostly too high, most of all in the magnets Fe and FeSn, at 1.7 and 2.6 times the measured."}, "notes": ["BoltzTraP2 interpolated the bands from 140 irreducible k-points. The sums over the Fermi surface are at 300 K, without spin–orbit coupling. The plasma frequency is Drude's, unscreened. All electrons are taken to have one mean free path λ, which isn't calculated. Correlations that make electrons heavier are left out.", "These are the figures of the magnetic order that is given, and can change much with that order.", "The remaining notes are on the crystal's structure and ground state.", "r²SCAN puts the magnetic metals Cr, Fe and Co too low in energy beside many of their compounds, so one that has been made can seem unstable, most of all where that element is among its competing phases.", "r²SCAN can give a metal moments that are too large, or that the real one lacks, and can choose the wrong order."], "structure": {"cell": {"a": 6.446, "c": 3.387}, "sites": [["Ti", "1a", 0, 0, 0], ["Co", "3j", 0.534, 0.466, 0], ["Co", "3k", 0.1986, 0.8014, 0.5], ["P", "1c", "1/3", "2/3", 0], ["P", "3k", 0.8154, 0.1846, 0.5]], "relaxed_in": "r²SCAN", "starting_structure": "a calculated one, made by putting other elements into a structure from the Materials Project or the Crystallography Open Database and relaxing it with the learned potential PET-OMat"}, "values": {"plasma_frequency_eV": 1.59, "rms_fermi_velocity_1e5_m_per_s": 1.84, "resistivity_times_mean_free_path_1e-16_ohm_m2": 39.3, "lowest_plasma_frequency_eV": 1.43, "highest_plasma_frequency_eV": 1.88, "resistivity_times_mean_free_path_along_best_axis_1e-16_ohm_m2": 26.6, "resistivity_times_mean_free_path_along_worst_axis_1e-16_ohm_m2": 51.6, "spin_polarisation_of_current_percent": 97}, "ground_state": {"method": "r²SCAN", "program": "dft", "energy_above_hull_meV_per_atom": 32, "magnetic_order": "ferromagnetic"}, "notes_on_the_results": {"notes": ["The plasma frequency is 1.43 eV in the ab plane and 1.88 along c, with a root mean square of 1.59.", "The resistivity times λ is 51.6 × 10⁻¹⁶ Ω m² in the ab plane and 26.6 along c, with a harmonic mean of 39.3.", "The mean plasma frequency is 1.58 eV for the majority spin and 0.20 eV for the minority spin, which add in squares. In these sums the two spins have 0.30 and 0.02 states per eV and atom, with root-mean-square velocities of 1.89 and 0.85 × 10⁵ m/s. With one relaxation time, the current's spin polarisation is 97%, in favour of the majority spin."]}, "run_times": {"this_property": ["r²SCAN single point with band energies, 3 runs (11 atoms, 1,024 k-points, spin-polarised): from 25 s (bands at 64 k-points) to 46 s (bands at 320 k-points) on 16 vCPUs (AMD EPYC), summing to 99 s.", "BoltzTraP2, band interpolation and Boltzmann transport, 2 runs (11 atoms, 12 bands): 3 s (64 irreducible k-points) and 5 s (140 irreducible k-points) on 4 vCPUs (AMD EPYC).", "Together these used 27 vCPU-minutes."]}}